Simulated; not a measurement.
{"formula": "Zr4Ta2C5", "space_group": "C2/m", "property": "pair of antisites", "of": {"defect": "Ta and Zr on each other's sites", "charge": 0}, "method": {"name": "r²SCAN supercell, relaxed in a fixed cell", "program": "dft", "known_error": "It wasn't checked against measurement; in our tests larger cells changed it by up to 0.52 eV, and may change it by more where the two atoms aren't neighbours or leave their sites."}, "notes": ["Two nearby atoms of unlike elements, from among Ta and Zr, were exchanged in a supercell of 55 atoms that repeats every 9.4 Å, and all atoms were relaxed in the fixed cell.", "The values leave out spin–orbit coupling."], "values": {"energy_to_exchange_two_nearby_atoms_eV": 0.2}, "structure": {"cell": {"a": 5.711, "b": 9.749, "c": 5.692, "beta": 110.96}, "sites": [["Zr", "8j", 0.246, 0.1752, 0.2504], ["Ta", "4i", 0.2295, 0, 0.7725], ["C", "2a", 0, 0, 0], ["C", "4g", 0, 0.3395, 0], ["C", "4h", 0, 0.1579, 0.5]], "relaxed_in": "r²SCAN", "starting_structure": "a calculated one, made by putting other elements into a structure from the Materials Project or the Crystallography Open Database and relaxing it with the learned potential PET-OMat"}, "ground_state": {"method": "r²SCAN", "program": "dft", "energy_above_hull_meV_per_atom": 0, "magnetic_order": "none"}, "notes_on_the_results": {"notes": ["The cheapest pair is Ta–Zr (3.49 Å), whose exchange takes 0.20 eV.", "The mean distance to the atoms that were nearest to each site goes from 2.23 to 2.30 Å with Zr on Ta's site (5 C) and from 2.32 to 2.25 Å with Ta on Zr's site (5 C, which end at 2.12 to 2.31 Å).", "A learned potential (PET-OMat) gave DFT its first guesses, and found no other low minimum by pushing the atoms around this pair, leaving aside any in which it goes back. Also relaxed: Ta–Zr (3.46 Å), at the same energy; Ta–Zr (3.17 Å), 0.03 eV higher; Ta–Zr (3.18 Å), 0.04 eV higher."]}, "run_times": {"this_property": ["The learned potential PET-OMat, relaxations of a supercell with an antisite pair (55 atoms, 4 defect positions): 18 s on 16 vCPUs (AMD EPYC).", "r²SCAN relaxation in a fixed cell, 5 runs (55 atoms, 24 k-points): from 41 s to 61 s (both of those: 4 steps) on 16 vCPUs (AMD EPYC), summing to 4.1 min.", "r²SCAN single point, 13 runs: from 35 s (11 atoms, 960 k-points) to 3.0 min (55 atoms, 192 k-points) on 16 vCPUs (AMD EPYC), summing to 19 min.", "r²SCAN single point (11 atoms, 120 k-points): 20 s on 4 vCPUs (AMD EPYC).", "Together these used 6.3 vCPU-hours.", "Its runs, timed or not, include those on the perfect crystal."]}}